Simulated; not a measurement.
{"formula": "ScNbFe2", "space_group": "Fm-3m", "property": "magnetocrystalline anisotropy and orbital moments", "method": {"name": "r²SCAN with spin–orbit coupling, in the projected form, by second variation, summed by tetrahedra", "program": "dft", "known_error": "On 20 ferromagnetic metals in our tests, given their measured structures and orders, it had the measured easy direction for 16 and the anisotropy constant within a factor of two for 10, but another order can reverse its sign. r²SCAN has no unique form for spins that can tilt. On 60 random magnets with small cells, in the DFT code but with smearing, older PAW data and coarser k-meshes, the spin–orbit part in its multicollinear form, which we trust less, differed from the projected form's by a median of 21%, and had the other sign for 6. In the projected form, second variation came within 10% of self-consistent runs for 56 of the 58 of those that had both."}, "notes": ["The anisotropy is for 0 K, and includes the dipolar energy. We haven't tested the orbital moments against measurements.", "The remaining notes are on the crystal's structure and ground state.", "r²SCAN puts the magnetic metals Cr, Fe and Co too low in energy beside many of their compounds, so one that has been made can seem unstable, most of all where that element is among its competing phases.", "r²SCAN can give a metal moments that are too large, or that the real one lacks, and can choose the wrong order."], "caution": "Some of these results are doubtful; see the notes after them.", "values": {"anisotropy_constant_MJ_per_m3": 0.03, "anisotropy_energy_meV_per_magnetic_atom": 0.0056, "easy_axis": "c", "direction_is_clear_of_the_k_point_error": false, "orbital_moments_μB": {"spins along c": {"Fe": 0.042}, "spins along a": {"Fe": 0.041}}}, "structure": {"cell": {"a": 6.2}, "sites": [["Sc", "4a", 0, 0, 0], ["Nb", "4b", 0.5, 0.5, 0.5], ["Fe", "8c", 0.25, 0.25, 0.25]], "relaxed_in": "r²SCAN", "starting_structure": "a calculated one from the Alexandria database"}, "ground_state": {"method": "r²SCAN", "program": "dft", "energy_above_hull_meV_per_atom": 173, "magnetic_order": "antiferromagnetic"}, "notes_on_the_results": {"notes": ["In the calculated order, spins are opposed in 1/3 of the Fe–Fe pairs at 3.10 Å and in 2/3 at 4.38 Å. The real crystal's pattern can be another.", "Spin–orbit coupling is added to the collinear state by second variation. In r²SCAN the spin moments within atomic spheres are Fe ±1.80 μB.", "The easy axis comes out as c. Spins at right angles to it, along a, cost 0.0056 meV per magnetic atom more, so K = 0.0299 MJ/m³, to within about 0.0209 from the k-points and how they are summed. K is too near its error, so which direction is easier isn't settled. The order has less symmetry than the crystal, and this is for the domain whose spins are reversed by the shortest step along [011] and kept by that along [110].", "In meV per magnetic atom, the energy along a less that along c is made of +0.0297 from spin–orbit coupling in second variation with smearing, +0.0022 from removing the smearing and −0.0263 from the dipolar fields between the atoms (without a sample's shape). Half the change in each element's spin–orbit energy is Sc +0.0031, Nb +0.0965, Fe −0.0664. That splits what two elements cause together equally between them, and would add up to the first part if second order were exact.", "Orbital moments are means over a site's atoms, projected on orthogonalised (Löwdin) atomic orbitals, in second variation, and positive where parallel to the atom's spin.", "The elements' parts nearly cancel, so second variation may be far off a self-consistent result.", "The dipolar part is summed over the spin density of the run without spin–orbit coupling. It leaves out each atom's field on itself, taking an atom to be all the points that lie nearest to it. With touching spheres as the atoms, it would be −0.0237 meV per magnetic atom, in place of −0.0263.", "In its projected form, r²SCAN sees the spin density only along the direction that is being tested, so a tilt of the spins away from that direction has no exchange field.", "The finest k-mesh has 3,456 points. The directions' energies are summed on it by tetrahedra, which have no smearing but converge more slowly with the k-mesh. The density, the spin and orbital moments and the elements' shares have a Gaussian smearing of 0.1 eV. The PAW data and the cutoff, of 561 eV, are the defaults of the DFT code.", "The remaining notes are on the crystal's structure and ground state.", "In its magnetic order, a distortion strains the crystal by up to 0.6%, which is averaged out in the structure that is given."]}, "run_times": {"this_property": ["r²SCAN single point (8 atoms, 432 k-points, spin-polarised): 27 s on 4 vCPUs (Intel Xeon).", "NumPy and SciPy, dipolar sum over the spin density: 4 s on 4 vCPUs (Intel Xeon).", "r²SCAN single point with force-theorem magnetic anisotropy, continued from the converged state (8 atoms, 432 k-points, 3,456-point k-mesh for the non-self-consistent bands, spin-polarised): 4.1 min on 4 vCPUs (Intel Xeon).", "Together these used 18 vCPU-minutes."]}}